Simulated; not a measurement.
{"formula": "LaN", "space_group": "Fm-3m", "property": "relaxed structure and ground state", "method": {"name": "r²SCAN", "program": "VASP 6.6.1", "in_general": "The crystal is relaxed with density functional theory in VASP, a plane-wave PAW code, using r²SCAN, a meta-GGA functional, with spin. DFT starts from a learned potential's guess (PET-MAD or PET-OMat) where that lies near the starting structure, and from the starting structure too where the guess goes far. A few collinear magnetic orders are tried wherever a moment survives, and the relaxation keeps the starting symmetry unless such an order lowers it. All this is at 0 K, for perfectly ordered crystals, without zero-point energy, spin–orbit coupling, a Hubbard U or long-range dispersion forces. VASP gives the energies, forces and stresses, and our own optimiser moves the atoms and the cell, with the stress corrected for the finite cutoff."}, "structure": {"cell": {"a": 5.307}, "sites": [["La", "4a", 0, 0, 0], ["N", "4b", 0.5, 0.5, 0.5]], "relaxed_in": "r²SCAN", "starting_structure": "a measured one from the Crystallography Open Database", "before_relaxation": {"space_group": "Fm-3m", "cell": {"a": 5.29}, "sites": [["La", "4a", 0, 0, 0], ["N", "4b", 0.5, 0.5, 0.5]]}}, "values": {"volume_Å3_per_atom": 18.68, "density_g_per_cm3": 6.8, "formation_energy_eV_per_atom": -1.526, "cohesive_energy_eV_per_atom": 5.88, "band_gap_eV": 0.21, "least_direct_gap_eV": 0.21, "magnetic_order": "none"}, "measured": ["Measured at an unlisted temperature: a = 5.290 Å (Monatshefte für Chemie 111, 1185, 1980; COD 1537959). The relaxed volume is 1.0% larger."], "notes_on_the_results": {"notes": ["Relaxed LaN: space group Fm-3m, 2 atoms in the primitive cell, 18.68 Å³ per atom, 6.80 g/cm³", "Neighbours: La has 6 N at 2.65 Å and 12 La at 3.75 Å [LaN₆ octahedron]. N has 6 La at 2.65 Å.", "Formation energy: −1.526 eV per atom, from double hcp La (space group P6_3/mmc) and N₂ molecules.", "Cohesive energy: 5.88 eV per atom, from free atoms. The elements' own are La 3.93, N 4.78. These all leave out spin–orbit coupling, which usually lowers a free atom's energy more than a bound one's, and so would probably lower the crystal's cohesive energy by up to about 0.04 eV per atom.", "Magnetism: no moments survive from a start with parallel spins.", "Band gap (r²SCAN): 0.21 eV, direct, at X."]}, "run_times": {"this_calculation": ["VASP, r²SCAN single point, 3 runs (2 atoms): from 27 s (8×8×8 k-mesh) to 29 s (12×12×12 k-mesh) on 4 vCPUs (AMD EPYC), summing to 84 s.", "The learned potential PET-OMat, finite-difference Hessian to precondition DFT's relaxation (2 atoms): 8 s on 4 vCPUs (Intel Xeon).", "VASP, r²SCAN relaxation (2 atoms, 7×7×7 k-mesh, 2 steps): 38 s on 4 vCPUs (AMD EPYC).", "VASP, r²SCAN single point with band energies (2 atoms, 8×8×8 k-mesh, bands at 111 k-points): 95 s on 4 vCPUs (AMD EPYC).", "Together these used 15 vCPU-minutes."]}}